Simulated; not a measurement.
{"formula": "Ba6NpO8", "space_group": "Fm-3m", "property": "magnetic ground state among collinear orders", "method": {"name": "r²SCAN+U (U = 1 eV on Np)", "program": "dft", "known_error": "Our tests don't give its error for the magnetic order of a compound of Np or Pu, and it can choose the wrong order, or give one to a crystal that really has none."}, "notes": ["The moments are spins alone, and a site's is that within a sphere whose radius is about 0.4 of its atom's shortest bond.", "The values with spin–orbit coupling rest on a further run, with no atom moved and the spins started along c. All the others leave it out. A small change in an actinide's spin doesn't show that the coupling matters little.", "The moments on neptunium are the spins alone, without the orbital moment, which opposes the spin and is usually as large or larger. The real moments on neptunium, and their order, may be quite different, or they may vanish.", "With spin–orbit coupling a gap in r²SCAN+U is usually too narrow, so it needn't be nearer the real one than the gap without."], "caution": "Some of these results are doubtful; see the notes after them.", "structure": {"cell": {"a": 10.918}, "sites": [["Ba", "24d", 0, 0.25, 0.25], ["Np", "4a", 0, 0, 0], ["O", "8c", 0.25, 0.25, 0.25], ["O", "24e", 0.2088, 0, 0]], "relaxed_in": "r²SCAN+U (U = 1 eV on Np)", "starting_structure": "a calculated one from the Alexandria database"}, "values": {"magnetic_order": "ferromagnetic", "kind_of_order_is_decided_in_this_method": false, "net_moment_μB_per_formula_unit": 3.0, "magnetisation_T": 0.11, "site_moments_μB": {"Np": 2.64}, "with_spin_orbit": {"sizes_of_spin_moments_μB": {"Np": 2.5}, "net_spin_moment_μB_per_formula_unit": 2.86}, "without_it_on_the_same_k_points": {"sizes_of_spin_moments_μB": {"Np": 2.64}, "net_spin_moment_μB_per_formula_unit": 3.0}, "list_of_orders": [{"order": "spins opposed in half of the Np–Np pairs at 7.72 Å", "energy_meV_per_magnetic_atom": -0.1}, {"order": "spins opposed in 2/3 of the Np–Np pairs at 7.72 Å", "energy_meV_per_magnetic_atom": -0.1}, {"order": "parallel spins", "energy_meV_per_magnetic_atom": 0}, {"order": "no moments", "energy_meV_per_magnetic_atom": 2069}]}, "ground_state": {"method": "r²SCAN+U", "program": "dft", "energy_above_hull_meV_per_atom": 19}, "notes_on_the_results": {"notes": ["By their coarse meshes of k-points, the list's energies can be several meV off.", "The magnetic order is undecided, since the lowest states are too close to rank with confidence. One of them has opposed spins and no net moment, and the values are for another. The spins lie 7.7 Å or more apart and hardly couple, so they would be paramagnetic at all but the lowest temperatures.", "This is the lowest state found from four collinear starts. The list's distances and energies, per Np, are from rougher runs with fewer k-points, on the structure relaxed from parallel spins. With the full k-points, and relaxed only where that promised a gain, the best other state lies within 0.1 meV per Np of it. The gap depends on the order: in r²SCAN+U and on the same k-points, another state, with opposed spins and no net moment, has a gap that is 0.06 eV wider. In the list, the state at +2069 is a metal.", "The electrons with a U may settle in several states, and this is the lowest that a search found in this cell. A run that starts from free atoms' orbitals, with high parallel spins, ends instead in a metal. That lies 67 meV per atom above the lowest state that a search of the orbitals finds, with both on a starting guess that a learned potential had relaxed and DFT hadn't."]}}